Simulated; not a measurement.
{"formula": "BaTiO3", "space_group": "R3m", "property": "a dopant's or impurity's charge states, levels and formation energy", "of": {"defect": "In on Ba's site"}, "series": ["Guests on Ba's site in BaTiO3 (R3m)", "In on Ba's site in different crystals"], "results": {"r²SCAN": {"method": {"name": "r²SCAN supercell at one k-point, searched from several starting structures in PBEsol, corrected for its size, and set against HSE06's band edges, with the energies of the states that are stable or nearly so from a larger supercell of 130 atoms", "program": "VASP 6.6.1 for the supercells and the alignment of the band edges, and our DFT code for the host's permittivities, gap in HSE06 and competing phases, with our own scripts for the search, the relaxations and the size correction", "known_error": "As it's run here, 16 levels of single donors were 0.12 eV from measured ones on average, or 39% of their mean depth. It gave no value for 4 more, which may be the harder ones. The tests of the method as it's run here weren't blind: the calculation, and our rules for which values count, were refined after results on those cases had been seen, though nothing was fitted to them. With earlier builds and no larger supercell, a blind test missed our pass mark on 20 donors, whose depths were 0.15 eV from measured ones on average (75% of the mean depth). Formation energies were checked only for 8 interstitial 3d metals in Si, and were 0.43 eV (16%) from measured ones on average, and mostly too low.", "formation_energies": "They are VASP's, all raised by 0.05 eV, which is our DFT code's difference from it on single points at a charge of +1, each with its own elements. That is because VASP's PAW files here are lighter. At a charge of −1 the shifted energy still lies about 0.13 eV below our DFT code's."}, "values": {"host_band_gap_in_HSE06_eV": 3.96, "stable_charges": [1, 0, -1], "transition_levels": [{"charges": "+1/0", "above_valence_band_eV": 2.61, "below_conduction_band_eV": 1.35}, {"charges": "0/-1", "above_valence_band_eV": 2.85, "below_conduction_band_eV": 1.1}], "formation_energy_with_fermi_level_at_valence_band_top_eV": {"+1": -0.9, "0": 1.71, "-1": 4.57}, "formation_energy_with_fermi_level_in_mid_gap_eV": 1.08, "growth_for_these_energies": {"favours_the_defect": "most", "chemical_potentials_from_elements_at_0_K_eV": {"In": -0.02, "Ba": -3.82}, "in_equilibrium_with": ["solid InO from Alexandria", "solid Ba₄Ti₁₃O₃₀ from the Materials Project"]}, "unpaired_electrons": {"+1": 0, "0": 1, "-1": 0}, "capture_of_a_carrier": {"charge_before": 0, "captures": "hole", "zero_phonon_line_eV": 2.61, "relaxation_energy_eV": 0.94, "mean_phonon_energy_meV": 41, "huang_rhys_factor": 23.1, "classical_barrier_to_nonradiative_capture_eV": 0.74, "emission_peak_if_radiative_eV": 1.67, "emission_width_at_300_K_eV": 0.57}}, "bader_charges": {"method": "Bader's partition of r²SCAN's density in our DFT code, on VASP's structures and spins, in units of e. They are usually much smaller than formal charges.", "by_the_cell's_charge": {"+1": {"guest": 1.91, "atom_that_it_replaces": 1.58, "nearest_neighbours": [{"element": "O", "count": 5, "mean_charge": -1.29, "in_the_perfect_crystal": -1.29}]}, "0": {"guest": 1.4, "atom_that_it_replaces": 1.58, "nearest_neighbours": [{"element": "O", "count": 3, "mean_charge": -1.3, "in_the_perfect_crystal": -1.29}]}, "−1": {"guest": 0.84, "atom_that_it_replaces": 1.58, "nearest_neighbours": [{"element": "O", "count": 12, "mean_charge": -1.28, "in_the_perfect_crystal": -1.29}]}}}, "second_code": {"method": "Our DFT code repeated the stable states in r²SCAN as single points on VASP's structures and spins, with its own PAW files and its own energies of the elements. It then searched each for a lower electronic state, with the spin free and the atoms held. The structures, the band edges, any change in a larger supercell and any hydrogen-like estimate are taken from the first calculation, so those aren't checked.", "levels_above_valence_band": {"(+1/0)": {"VASP_eV": 2.61, "dft_eV": 2.7, "difference_as_percent_of_the_gap": 2.1}, "(0/−1)": {"VASP_eV": 2.85, "dft_eV": 2.9, "difference_as_percent_of_the_gap": 1.1}}, "formation_energy_from_the_elements_in_mid_gap": {"VASP_eV": 4.82, "dft_eV": 4.88, "difference_as_percent": 1.1}, "search_by_charge": {"+1": "It found no state more than 0.05 eV lower.", "0": "It found no state more than 0.05 eV lower.", "−1": "It found no state more than 0.05 eV lower."}}, "g0w0": {"method": "Our DFT code ran G₀W₀ from r²SCAN, without spin–orbit coupling, on the host's own cell, with a k-mesh of 4×4×4, and on the defect's closed shells, with the supercell's 60 sites and one k-point. A closed shell's quasiparticle gives the level with the atoms held, and our own code corrects that for the cell's size, taking its charge as a point. VASP's energy of the relaxation that follows is added where an electron leaves, and subtracted where one arrives. A level that takes several electrons at once is the mean of its steps. These levels weren't converged in the cell's size or checked against measurements, and a d or f level can depend strongly on the functional from which G₀W₀ starts.", "host's_gap_eV": 4.08, "levels": {"(+1/0)": {"r²SCAN's_level_as_percent_of_HSE06's_gap": 66, "G₀W₀'s_level_above_its_valence_band_eV": 2.58, "as_percent_of_its_gap": 63, "steps": [{"from_charge": 1, "to_charge": 0, "G₀W₀'s_level_with_the_atoms_held_eV": 3.66, "r²SCAN's_relaxation_energy_eV": 1.04, "change_in_a_larger_supercell_eV": -0.04}]}, "(0/−1)": {"r²SCAN's_level_as_percent_of_HSE06's_gap": 72, "G₀W₀'s_level_above_its_valence_band_eV": 2.63, "as_percent_of_its_gap": 64, "steps": [{"from_charge": -1, "to_charge": 0, "G₀W₀'s_level_with_the_atoms_held_eV": 1.69, "r²SCAN's_relaxation_energy_eV": 0.96, "change_in_a_larger_supercell_eV": -0.01}]}}}}, "HSE06": {"method": {"name": "HSE06 supercell at one k-point, with the atoms relaxed from where r²SCAN left them after a search in PBEsol, and corrected for its size, with r²SCAN's changes of energy in a larger supercell of 130 atoms", "program": "Our DFT code, after the semilocal runs in VASP 6.6.1, with our own scripts for the search, the relaxations and the size correction", "known_error": "As it's run here, 19 levels of single donors were 0.10 eV from measured ones on average, or 32% of their mean depth. It gave no value for 1 more, which may be the harder ones. The tests of the method as it's run here weren't blind: the calculation, and our rules for which values count, were refined after results on those cases had been seen, though nothing was fitted to them. With an earlier build of VASP, no larger supercell and the atoms held, a blind test missed our pass mark on 20 donors, whose depths were 0.13 eV from measured ones on average (59% of the mean depth)."}, "values": {"host_band_gap_eV": 4.16, "stable_charges": [1, 0, -1], "transition_levels": [{"charges": "+1/0", "above_valence_band_eV": 2.75, "below_conduction_band_eV": 1.41}, {"charges": "0/-1", "above_valence_band_eV": 2.84, "below_conduction_band_eV": 1.32}], "capture_of_a_carrier": {"charge_before": 0, "captures": "hole", "zero_phonon_line_eV": 2.75, "relaxation_energy_eV": 1.18, "mean_phonon_energy_meV": 43, "huang_rhys_factor": 27.2, "classical_barrier_to_nonradiative_capture_eV": 0.53, "emission_peak_if_radiative_eV": 1.58, "emission_width_at_300_K_eV": 0.64}}}, "DD-RSH-CAM": {"method": {"name": "DD-RSH-CAM supercell at one k-point, with the atoms relaxed from where r²SCAN left them after a search in PBEsol, and corrected for its size, with r²SCAN's changes of energy in a larger supercell of 130 atoms", "program": "Our DFT code, after the semilocal runs in VASP 6.6.1, with our own scripts for the search, the relaxations and the size correction", "known_error": "As it's run here, 20 levels of single donors were 0.15 eV from measured ones on average, or 50% of their mean depth, and mostly too deep. The tests of the method as it's run here weren't blind: the calculation, and our rules for which values count, were refined after results on those cases had been seen, though nothing was fitted to them. With an earlier build of VASP, no larger supercell and the atoms held, a blind test missed our pass mark on 17 donors, whose depths were 0.19 eV from measured ones on average (79% of the mean depth)."}, "values": {"host_band_gap_eV": 5.19, "stable_charges": [1, 0, -1], "transition_levels": [{"charges": "+1/0", "above_valence_band_eV": 3.34, "below_conduction_band_eV": 1.86}, {"charges": "0/-1", "above_valence_band_eV": 3.48, "below_conduction_band_eV": 1.71}], "capture_of_a_carrier": {"charge_before": 0, "captures": "hole", "zero_phonon_line_eV": 3.34, "relaxation_energy_eV": 1.22, "mean_phonon_energy_meV": 45, "huang_rhys_factor": 27.5, "classical_barrier_to_nonradiative_capture_eV": 0.91, "emission_peak_if_radiative_eV": 2.11, "emission_width_at_300_K_eV": 0.66}}}}, "agreement": "The functionals r²SCAN, HSE06 and DD-RSH-CAM agree that this defect can turn positive (a donor level) or negative (an acceptor level), and that it is stable at a charge of +1, 0 and −1. A level counts here however deep it is, and needn't dope the crystal. Of the levels that can be compared, (0/−1) differs most: r²SCAN, HSE06 and DD-RSH-CAM put it 72%, 68% and 67% of the way up their gaps, and differ by 5% of the gap. These results aren't independent: the hybrids start from r²SCAN's structures and spins, or from each other's, and try no other charge, and r²SCAN takes HSE06's band edges.", "formation_energy_from_the_elements_in_mid_gap": {"about": "The guest comes from its element at 0 K, and any atom that it replaces returns to its own, so no compound limits their chemical potentials. The Fermi level is in the middle of HSE06's gap, and each method has its own lowest charge there. The elements have r²SCAN's structures and magnetic orders in each method, but for weak moments and moves worth under 0.05 eV, and any change that r²SCAN found in a larger supercell is added in each. Unless it's noted otherwise, the r²SCAN and rev-vdW-DF2 values are VASP's, shifted by our DFT code's difference from it on single points in r²SCAN. The HSE06 value comes from the same code and supercells as its levels, with no dispersion forces. The rev-vdW-DF2 value comes from single points in VASP on r²SCAN's structures and spins, at each charge within 0.5 eV of the lowest in r²SCAN. HSE06's and rev-vdW-DF2's formation energies haven't been checked against measurements.", "r²SCAN": {"program": "VASP, shifted towards our DFT code", "charge": 1, "energy_eV": 4.88}, "HSE06": {"program": "our DFT code", "charge": 1, "energy_eV": 4.92, "by_charge_with_fermi_level_at_valence_band_top_eV": {"+1": 2.84, "0": 5.59, "−1": 8.44}}, "rev-vdW-DF2": {"program": "VASP, shifted towards our DFT code", "charge": 1, "energy_eV": 5.13}, "agreement": {"on_the_sign": "they agree", "spread_eV": 0.25, "spread_as_percent_of_the_mean_size": 5}}, "explaining_quantities": {"about": "These are for the first supercell, and the charges that came out stable, except those whose energy is only an estimate. Each functional relaxes from the last one's structure, and stops once it's predicted to gain under 8 meV more (16 in r²SCAN, after its first step), so distances may be a few hundredths of an Å off its own minimum, or still the last one's. One k-point can split bonds that should be equal, by as much as 6% for a soft centre in a narrow gap, and so a splitting of that size doesn't show a real distortion. A guest's move off its site may be false too. Orbitals are Kohn–Sham ones at the supercell's one k-point, which misses the band edges, and count from that functional's own valence-band top with no correction for the cell's charge, so they aren't transition levels. The nearest atoms needn't all be bonded.", "host_band_edges_on_r²SCAN's_structure_with_the_mean_potentials_aligned": {"r²SCAN": {"valence_band_top_eV": 0.0, "conduction_band_bottom_eV": 2.83}, "HSE06": {"valence_band_top_eV": -0.73, "conduction_band_bottom_eV": 3.23}}, "host_static_permittivity_in_r²SCAN_principal_values": [23.8, 46.5, 46.5], "r²SCAN": {"moments_and_shares": "within VASP's atomic spheres", "nearest_atoms_of_the_replaced_atom_Å": {"O": [2.79, 2.79, 2.8, 2.84, 2.84, 2.84, 2.84, 2.84, 2.85, 2.91, 2.91, 2.91]}, "by_charge": {"+1": {"nearest_atoms_Å": {"O": [2.16, 2.23, 2.23, 2.27, 2.28, 3.03, 3.05, 3.32, 3.32, 3.37], "Ti": [3.05, 3.05]}, "guest_off_its_site_Å": 0.73, "largest_move_of_a_host_atom_Å": 0.32, "the_cell's_moment_μB": 0, "highest_filled_orbital": {"eV": -0.12, "percent_on_the_guest": 0}, "lowest_empty_orbital": {"eV": 2.65, "percent_on_the_guest": 45}}, "0": {"nearest_atoms_Å": {"O": [2.28, 2.3, 2.32, 2.84, 2.87, 2.87, 2.92, 2.93, 2.96, 3.36], "Ti": [3.11, 3.36]}, "guest_off_its_site_Å": 0.51, "largest_move_of_a_host_atom_Å": 0.11, "the_cell's_moment_μB": 1, "moment_on_the_guest_μB": 0.45, "highest_filled_orbital": {"eV": 1.53, "percent_on_the_guest": 51}, "lowest_empty_orbital": {"eV": 2.59, "percent_on_the_guest": 52}}, "-1": {"no_atom_moved_in_this_functional": true, "nearest_atoms_Å": {"O": [2.72, 2.74, 2.75, 2.86, 2.87, 2.88, 2.89, 2.9, 2.9, 3.03, 3.04, 3.05]}, "guest_off_its_site_Å": 0.11, "largest_move_of_a_host_atom_Å": 0.04, "the_cell's_moment_μB": 0, "highest_filled_orbital": {"eV": 1.72, "percent_on_the_guest": 54}, "lowest_empty_orbital": {"eV": 2.83, "percent_on_the_guest": 0}}}}, "HSE06": {"moments_and_shares": "Hirshfeld's and Voronoi's, in our DFT code", "nearest_atoms_of_the_replaced_atom_Å": {"O": [2.77, 2.77, 2.77, 2.84, 2.84, 2.84, 2.84, 2.84, 2.85, 2.93, 2.93, 2.94]}, "by_charge": {"+1": {"nearest_atoms_Å": {"O": [2.14, 2.2, 2.2, 2.25, 2.25, 3.09, 3.1, 3.37, 3.37, 3.42], "Ti": [3.03, 3.05]}, "guest_off_its_site_Å": 0.76, "largest_move_of_a_host_atom_Å": 0.33, "the_cell's_moment_μB": 0, "highest_filled_orbital": {"eV": -0.13, "percent_on_the_guest": 0}, "lowest_empty_orbital": {"eV": 3.95, "percent_on_the_guest": 44}}, "0": {"nearest_atoms_Å": {"O": [2.24, 2.26, 2.28, 2.88, 2.91, 2.91, 2.95, 2.95, 2.97], "Ti": [3.09, 3.37, 3.38]}, "guest_off_its_site_Å": 0.54, "largest_move_of_a_host_atom_Å": 0.11, "the_cell's_moment_μB": 1, "moment_on_the_guest_μB": 0.55, "highest_filled_orbital": {"eV": 1.95, "percent_on_the_guest": 50}, "lowest_empty_orbital": {"eV": 3.71, "percent_on_the_guest": 50}}, "-1": {"nearest_atoms_Å": {"O": [2.71, 2.72, 2.73, 2.88, 2.89, 2.9, 2.91, 2.91, 2.92, 3.08, 3.09, 3.09]}, "guest_off_its_site_Å": 0.12, "largest_move_of_a_host_atom_Å": 0.06, "the_cell's_moment_μB": 0, "highest_filled_orbital": {"eV": 2.02, "percent_on_the_guest": 51}, "lowest_empty_orbital": {"eV": 4.27, "percent_on_the_guest": 0}}}}, "DD-RSH-CAM": {"moments_and_shares": "Hirshfeld's and Voronoi's, in our DFT code", "nearest_atoms_of_the_replaced_atom_Å": {"O": [2.77, 2.77, 2.77, 2.84, 2.84, 2.84, 2.84, 2.84, 2.85, 2.94, 2.94, 2.94]}, "by_charge": {"+1": {"nearest_atoms_Å": {"O": [2.13, 2.2, 2.2, 2.25, 2.25, 3.09, 3.1, 3.37, 3.37, 3.42], "Ti": [3.02, 3.04]}, "guest_off_its_site_Å": 0.77, "largest_move_of_a_host_atom_Å": 0.34, "the_cell's_moment_μB": 0, "highest_filled_orbital": {"eV": -0.13, "percent_on_the_guest": 0}, "lowest_empty_orbital": {"eV": 4.82, "percent_on_the_guest": 46}}, "0": {"nearest_atoms_Å": {"O": [2.23, 2.24, 2.26, 2.9, 2.92, 2.92, 2.95, 2.96, 2.98], "Ti": [3.09, 3.37, 3.38]}, "guest_off_its_site_Å": 0.55, "largest_move_of_a_host_atom_Å": 0.12, "the_cell's_moment_μB": 1, "moment_on_the_guest_μB": 0.55, "highest_filled_orbital": {"eV": 2.28, "percent_on_the_guest": 52}, "lowest_empty_orbital": {"eV": 4.61, "percent_on_the_guest": 52}}, "-1": {"nearest_atoms_Å": {"O": [2.7, 2.71, 2.72, 2.88, 2.89, 2.89, 2.9, 2.91, 2.91, 3.08, 3.08, 3.09]}, "guest_off_its_site_Å": 0.12, "largest_move_of_a_host_atom_Å": 0.05, "the_cell's_moment_μB": 0, "highest_filled_orbital": {"eV": 2.41, "percent_on_the_guest": 53}, "lowest_empty_orbital": {"eV": 5.3, "percent_on_the_guest": 0}}}}}, "structure": {"host": {"relaxed_in": "r²SCAN", "relaxed_by": "our DFT code", "cell": {"a": 5.68, "c": 6.994}, "sites": [["Ba", "3a", 0, 0, 0], ["Ti", "3a", 0, 0, 0.4865], ["O", "9b", 0.1634, 0.8366, 0.3496]], "starting_structure": "a measured one from the Crystallography Open Database"}, "defect_in_r²SCAN": {"supercell_vectors_Å": [[-5.68, 6.558, -4.663], [2.84, 8.198, 4.663], [5.68, 6.558, -4.663]], "the_16_nearest_atoms_from_the_guest_by_charge_Å": {"+1": [["O", 0.0, -1.27, -1.75], ["O", -1.35, 1.1, -1.39], ["O", 1.34, 1.11, -1.4], ["O", 1.33, -1.74, 0.6], ["O", -1.34, -1.73, 0.61], ["O", 2.91, 0.46, 0.74], ["Ti", -0.01, -2.98, -0.65], ["Ti", 0.0, 0.38, -3.03], ["O", -2.92, 0.46, 0.75], ["O", 1.41, 2.93, 0.69], ["O", -1.42, 2.92, 0.69], ["O", 1.41, -0.38, 3.03], ["O", -1.43, -0.38, 3.04], ["Ti", 2.85, -1.12, 1.68], ["Ti", -2.86, -1.12, 1.68], ["Ba", 2.86, -1.23, -1.76]], "0": [["O", 0.02, -1.57, -1.66], ["O", -1.37, 0.83, -1.65], ["O", 1.41, 0.84, -1.65], ["O", -1.41, -2.39, 0.59], ["O", -2.81, 0.01, 0.6], ["O", 1.46, -2.4, 0.59], ["O", -1.37, 2.5, 0.59], ["O", 2.87, 0.02, 0.6], ["O", 1.43, 2.52, 0.59], ["Ti", 0.03, 0.03, -3.11], ["O", -1.39, -0.79, 2.95], ["Ti", 0.02, -3.29, -0.71], ["O", 1.44, -0.79, 2.95], ["Ti", -2.84, 1.68, -0.72], ["O", 0.03, 1.68, 2.95], ["Ti", 2.88, 1.68, -0.71]], "-1": [["O", 0.01, -1.66, -2.16], ["O", -1.45, 0.86, -2.16], ["O", 1.46, 0.86, -2.17], ["O", -1.45, -2.46, 0.18], ["O", 1.47, -2.46, 0.19], ["O", -2.87, -0.01, 0.2], ["O", -1.4, 2.52, 0.19], ["O", 2.89, -0.01, 0.19], ["O", 1.42, 2.52, 0.19], ["O", -1.41, -0.8, 2.56], ["O", 1.43, -0.8, 2.56], ["O", 0.01, 1.66, 2.55], ["Ti", -2.81, -1.61, 1.17], ["Ti", 0.0, -3.26, -1.14], ["Ti", 2.82, -1.61, 1.18], ["Ti", -2.82, 1.65, -1.15]]}}}, "notes": {"on all the methods": ["Charges from +1 to −1 were calculated, in a supercell of 60 atoms whose images lie 9.8 Å apart. There, at one mean-value k-point, away from Γ, VASP relaxed 39 defect structures with PBEsol, and then, with r²SCAN, the best at each charge that the defect held. A relaxation stops, often at its first step in the second functional, once it is predicted to gain under 4 meV more in the first or 8 meV in the second (16 after its first step), and that gain is counted. One that runs out of steps may have up to 50 meV left. The size correction (after Kumagai and Oba) uses a static permittivity of 24 to 47 by axis. Of the structures in PBEsol, 20 began from random distortions, at charges of +1, 0 and −1. Where PBEsol left other forms near the best there, the lowest few were relaxed in r²SCAN too. Last, four in PBEsol began from the best structure of a nearby charge. That stage found no clearly lower state that is counted.", "Only the nearest neighbours are listed, so longer bonds may be left out.", "Every value leaves out spin–orbit coupling, which in r²SCAN hardly changes the host's gap.", "The host was relaxed with its symmetry kept. On a coarser k-mesh that both codes took, VASP's gap with the supercell's PAW files differs from our DFT code's in HSE06 by −0.079 eV (−2.0%), and in DD-RSH-CAM by −0.089 eV (−1.8%). The conduction-band bottom is set by our DFT code's gap, so depths below it from VASP's cells would change by as much against VASP's own.", "DD-RSH-CAM's share of exact exchange comes from the electronic permittivity in r²SCAN, and wasn't made self-consistent. Fitted to the screening in the random-phase approximation on r²SCAN's bands, its inverse range is 1.46 Å⁻¹.", "The search can still miss a lower structure. In 91 settled defects of a random sample, twelve further random starting structures at each charge that they held lowered the least energy at some Fermi level by over 0.1 eV in 11, in r²SCAN's first supercell. The median of those falls was 0.4 eV (17% of the gap), and the largest 1.9 eV. Counting unstable charges too, 27 of 424 states fell by over 0.1 eV. This record's values include no such further random structures.", "To scale any error here, 0.1 eV is 2.5% of this crystal's gap in HSE06. The tests and other runs of ours that the methods' notes cite mostly used earlier builds of the programs."], "on r²SCAN": ["Aligned by the mean electrostatic potential, HSE06's valence-band top lies 0.73 eV below r²SCAN's, and its conduction-band bottom 0.41 eV above r²SCAN's, whose gap is 2.83 eV with the supercell's settings. Unless it is said below, a deep level stays put while those edges move, so its depth changes by that edge's shift.", "With r²SCAN, VASP also relaxed the states that are stable or nearly so in a larger supercell, of 130 atoms whose images lie 12.7 Å apart, and corrected them likewise. That changed their energies by +0.02 eV at +1, −0.02 eV at 0 and −0.04 eV at −1. The results include those changes, while the structures and the relaxation that follows a capture are the first cell's. Any other charge takes the change of the nearest one that was repeated. Counting from the valence-band top, the first cell alone gave (+1/0) at 2.65 eV; (0/−1) at 2.87 eV.", "At a charge of +1, it has 6 O at 2.16 to 3.03 Å, where Ba had 12 O at 2.78 to 2.93 Å (of which 6 O are now 3.05 to 3.65 Å away), and lies 0.7 Å off the site. At a charge of 0, with one unpaired electron and 58% of the atoms' spin on one In, it has 9 O at 2.28 to 2.96 Å, where Ba had 12 O at 2.78 to 2.93 Å (of which 3 O are now 3.36 to 3.39 Å away), and lies 0.5 Å off the site. At a charge of −1, it has 12 O at 2.72 to 3.05 Å, where Ba had 12 O at 2.78 to 2.93 Å.", "At a charge of 0 the defect can capture a hole from the valence-band top, which frees 2.61 eV. The atoms then move, by 5.1 amu^½ Å in mass-weighted distance, and give 0.94 eV to phonons, so the emission peaks at 1.67 eV. Of that relaxation, 0.36 eV is the correction for the cell's size, mostly for the ions' polarisation beyond it. The motion and its forces are only those within the cell. By the forces that set off that motion, the phonons' mean energy is 41 meV, and so the Huang–Rhys factor is 23. That makes the band 0.46 eV wide at half its height in the cold, and 0.57 eV at 300 K. The two states' parabolas cross 0.74 eV up, which is the classical barrier to capture without light. Any error in HSE06's gap passes into these energies. Stiff modes rule the phonons' mean energy, so the Huang–Rhys factor is a lower bound. The hole is taken from its band's edge, though by this method it first traps itself in this crystal, by 0.28 eV, which would lower the zero-phonon line by as much. In our tests of an earlier version of this method in GaN, emission peaks were 0.15 to 0.9 eV too low, or 4 to 26% of its gap.", "O₂ is taken as no richer than at 1000 K and 1 bar, and all else is at 0 K. With the Fermi level less than 0.90 eV above the valence-band top its energy is below zero, so it would form until it had pushed the Fermi level back.", "The charge 0 is stable by only 0.12 eV, which is within this method's error, so it may not be stable at all. In such a compound of Ti, HSE06's gap may be too wide as well as too narrow, and the levels' depths err with it. The edges' error also passes into the formation energies of charged states, and of those with a shallow or localised carrier.", "The chemical potentials rest on energies at 0 K in r²SCAN, by our DFT code, of the elements, the host and any competing phases, each relaxed within its symmetry and searched for lower magnetic states in small cells. Those phases were picked from lists of known and predicted crystals by earlier calculations and learned potentials' estimates, so one may have been missed. Unmeasured cells that seem to be only the host with a little of the guest weren't counted.", "The formation energy depends only on the difference between the two chemical potentials, and other pairs may give the same.", "The potentials depend on a compound of which our lists have no measured structure. If it isn't really so stable, the defect would usually cost less."], "on HSE06": ["Our DFT code then relaxed the perfect cell and three of the defect's structures in HSE06, on the same lattice. The perfect cell's atoms moved by up to 0.04 Å, which gained 0.23 eV, and the defect's structures were given the same moves beforehand. The valence-band top and the gap of 4.16 eV are HSE06's by our DFT code for the crystal's own cell, whose atoms were relaxed likewise, but on a k-mesh and with its symmetry kept. That widened the gap by 0.20 eV.", "At each structure's end our DFT code searched for a lower electronic state, with the net spin free. The atoms were held in that search, so it can miss a state that is lower only once they have moved. For the states that count it found none more than 0.03 eV lower.", "With r²SCAN, VASP also relaxed the states that are stable or nearly so in a larger supercell, of 130 atoms whose images lie 12.7 Å apart, and corrected them likewise. That changed their energies by +0.02 eV at +1, −0.02 eV at 0 and −0.04 eV at −1. HSE06 wasn't run in that cell, and its energies at those charges are given the same changes. Any other charge takes the change of the nearest one that was repeated.", "As the Fermi level rises through the gap, the defect's charge goes from +1 to 0, then −1. (+1/0) lies 2.75 eV above the valence-band top and 1.41 eV below the conduction-band bottom. (0/−1) lies 2.84 eV above the valence-band top and 1.32 eV below the conduction-band bottom.", "Counting from the valence-band top, the study from r²SCAN's energies, in HSE06's gap of 3.96 eV on r²SCAN's structure, has (+1/0) at 2.61 eV; (0/−1) at 2.85 eV.", "At a charge of +1, it has 5 O at 2.14 to 2.25 Å, where Ba had 12 O at 2.75 to 2.95 Å (of which 7 O are now 3.09 to 3.70 Å away), and lies 0.8 Å off the site. At a charge of 0, with one unpaired electron and 55% of the atoms' spin on one In, it has 9 O at 2.24 to 2.97 Å, where Ba had 12 O at 2.75 to 2.95 Å (of which 3 O are now 3.43 Å away), and lies 0.5 Å off the site. At a charge of −1, it has 12 O at 2.71 to 3.09 Å, where Ba had 12 O at 2.75 to 2.95 Å.", "The defect's own relaxation in HSE06 gained 0.04 eV at +1, 0.03 eV at 0 and 0.01 eV at −1.", "At a charge of 0 the defect can capture a hole from the valence-band top, which frees 2.75 eV. The atoms then move, by 5.6 amu^½ Å in mass-weighted distance, and give 1.18 eV to phonons, so the emission peaks at 1.58 eV. Of that relaxation, 0.40 eV is the correction for the cell's size, mostly for the ions' polarisation beyond it. The motion and its forces are only those within the cell. By the forces that set off that motion, the phonons' mean energy is 43 meV, and so the Huang–Rhys factor is 27. That makes the band 0.53 eV wide at half its height in the cold, and 0.64 eV at 300 K. The two states' parabolas cross 0.53 eV up, which is the classical barrier to capture without light. Any error in HSE06's gap passes into these energies. Stiff modes rule the phonons' mean energy, so the Huang–Rhys factor is a lower bound. This hybrid's light, as it's calculated here, wasn't checked against measurement.", "The charge 0 is stable by only 0.04 eV, which is within this method's error, so it may not be stable at all. In such a compound of Ti, HSE06's gap may be too wide as well as too narrow, and the levels' depths err with it."], "on DD-RSH-CAM": ["Our DFT code then relaxed the perfect cell and three of the defect's structures in DD-RSH-CAM, on the same lattice. The perfect cell's atoms moved by up to 0.04 Å, which gained 0.33 eV, and the defect's structures were given the same moves beforehand. The valence-band top and the gap of 5.19 eV are DD-RSH-CAM's by our DFT code for the crystal's own cell, whose atoms were relaxed likewise, but on a k-mesh and with its symmetry kept. That widened the gap by 0.26 eV. DD-RSH-CAM's share of exact exchange falls from 100% at short range to 19% at long range, which is the inverse of the crystal's electronic permittivity, and is half way between at 0.3 Å. Where a band edge is made of d levels whose shell isn't full, DD-RSH-CAM's gap can be far too wide: by 1 to 3 eV in the monoxides from MnO to NiO (Liu et al., 2020, J. Phys.: Condens. Matter 32, 015502). In our tests it is 0.7 eV too wide in TiO₂, whose shell is empty, and in LiCoO₂, whose cobalt has no moment, it is 6.5 eV where HSE06 gives 4.2.", "At each structure's end our DFT code searched for a lower electronic state, with the net spin free. The atoms were held in that search, so it can miss a state that is lower only once they have moved. For the states that count it found none more than 0.03 eV lower.", "With r²SCAN, VASP also relaxed the states that are stable or nearly so in a larger supercell, of 130 atoms whose images lie 12.7 Å apart, and corrected them likewise. That changed their energies by +0.02 eV at +1, −0.02 eV at 0 and −0.04 eV at −1. DD-RSH-CAM wasn't run in that cell, and its energies at those charges are given the same changes. Any other charge takes the change of the nearest one that was repeated.", "As the Fermi level rises through the gap, the defect's charge goes from +1 to 0, then −1. (+1/0) lies 3.34 eV above the valence-band top and 1.86 eV below the conduction-band bottom. (0/−1) lies 3.48 eV above the valence-band top and 1.71 eV below the conduction-band bottom.", "Counting from the valence-band top, the study from r²SCAN's energies, in HSE06's gap of 4.0 eV, has (+1/0) at 2.61 eV; (0/−1) at 2.85 eV. That puts (+1/0) 1.35 eV and (0/−1) 1.10 eV below HSE06's conduction-band bottom.", "At a charge of +1, it has 5 O at 2.13 to 2.25 Å, where Ba had 12 O at 2.75 to 2.96 Å (of which 7 O are now 3.09 to 3.71 Å away), and lies 0.8 Å off the site. At a charge of 0, with one unpaired electron and 55% of the atoms' spin on one In, it has 9 O at 2.23 to 2.98 Å, where Ba had 12 O at 2.75 to 2.96 Å (of which 3 O are now 3.45 Å away), and lies 0.5 Å off the site. At a charge of −1, it has 12 O at 2.70 to 3.09 Å, where Ba had 12 O at 2.75 to 2.96 Å.", "The defect's own relaxation in DD-RSH-CAM gained 0.06 eV at +1, 0.04 eV at 0 and 0.01 eV at −1.", "At a charge of 0 the defect can capture a hole from the valence-band top, which frees 3.34 eV. The atoms then move, by 5.7 amu^½ Å in mass-weighted distance, and give 1.22 eV to phonons, so the emission peaks at 2.11 eV. Of that relaxation, 0.41 eV is the correction for the cell's size, mostly for the ions' polarisation beyond it. The motion and its forces are only those within the cell. By the forces that set off that motion, the phonons' mean energy is 45 meV, and so the Huang–Rhys factor is 27. That makes the band 0.55 eV wide at half its height in the cold, and 0.66 eV at 300 K. The two states' parabolas cross 0.91 eV up, which is the classical barrier to capture without light. Any error in DD-RSH-CAM's gap passes into these energies. Stiff modes rule the phonons' mean energy, so the Huang–Rhys factor is a lower bound. This hybrid's light, as it's calculated here, wasn't checked against measurement.", "The charge 0 is stable by only 0.07 eV, which is within this method's error, so it may not be stable at all."]}, "run_times": ["HSE06 single point, with a search for lower states, in our DFT code, 2 runs (60 atoms): 90 to 247 s each on 8 vCPUs (AMD EPYC).", "HSE06 relaxation, with a search for lower states, in our DFT code, 4 runs (60 atoms): 240 to 470 s each on 8 vCPUs (AMD EPYC).", "HSE06 band edges of the host in our DFT code (5 atoms): 7 s on 16 vCPUs (AMD EPYC).", "HSE06 relaxation of the host's own cell in our DFT code (5 atoms): 13 s on 8 vCPUs (AMD EPYC).", "HSE06 band edges of the host in our DFT code (5 atoms): 16 s on 8 vCPUs (Intel Xeon).", "DD-RSH-CAM single point, with a search for lower states, in our DFT code, 2 runs (60 atoms): 185 to 341 s each on 8 vCPUs (AMD EPYC, Intel Xeon).", "DD-RSH-CAM relaxation, with a search for lower states, in our DFT code, 4 runs (60 atoms): 403 to 2,901 s each on 8 vCPUs (AMD EPYC, Intel Xeon).", "DD-RSH-CAM band edges of the host in our DFT code (5 atoms): 13 s on 16 vCPUs (AMD EPYC).", "DD-RSH-CAM relaxation of the host's own cell in our DFT code (5 atoms): 23 s on 8 vCPUs (AMD EPYC).", "DD-RSH-CAM band edges of the host in our DFT code (5 atoms): 83 s on 8 vCPUs (Intel Xeon).", "HSE06 single point of a reference in our DFT code, 2 runs (1 atoms): 19 to 26 s each on 8 vCPUs (AMD EPYC).", "r²SCAN single point, with a search for lower states, in our DFT code, 4 runs (60 atoms): 25 to 49 s each on 8 vCPUs (AMD EPYC, Intel Xeon).", "r²SCAN single point of a reference in our DFT code, 2 runs (1 atoms): 2 to 4 s each on 8 vCPUs (AMD EPYC).", "G₀W₀ of the host in our DFT code (5 atoms): 6 s on 16 vCPUs (AMD EPYC).", "G₀W₀ of a doped supercell in our DFT code, 2 runs (60 atoms): 74 to 76 s each on 16 vCPUs (AMD EPYC)."]}